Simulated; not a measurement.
{"material": "amorphous In₆₈Sn₂₃Si₉ oxide", "family": "amorphous oxide semiconductors", "design": {"base": "In", "second": "Sn", "second_percent": 23, "third": "Si", "third_percent": 9, "fourth": null, "fourth_percent": 0}, "nominal_atomic_percent": {"In": 25.56, "O": 62.41, "Si": 3.38, "Sn": 8.65}, "method": "One cell of this glass, which learned potentials quenched from the melt and DFT then relaxed. One cell's values scatter about the glass's. Springs kept the hot anions from pairing. So fast a quench leaves more disorder than a real glass has, and the composition may really crystallise or unmix. VASP then calculated the cells in r²SCAN+rVV10 at one k-point, without spin. A learned potential proposes how the ions follow a strain or a field, and directions in which it slides are pinned. That can leave one cell's modulus a fifth too high. The moduli are Voigt's averages, an upper bound. Neighbours are counted within 1.32 times the cation's usual distance to its three nearest anions, and their means are over the cations. The mean bond length averages each kind of bond's median. The formation energy is from the elements' crystals and molecules, with no correction. The electrons' responses are plain r²SCAN's. The spectrum is of independent electrons on a finer mesh, with the empty bands raised by HSE06's shift. Tauc's line is fitted where α is 30,000 to 200,000 per cm, and no gap is given where it ends well below the cells' lowest transitions. The index is at 633 nm, from ε∞ in a finite field, with that spectrum's dispersion.", "check_against_measurements": {"summary": "Against measurements on dense films and bulk glasses of oxides and oxynitrides, this method's mean error, and its root-mean-square error in a change, were: density 1% low and 5% (45 cases); Young's modulus 18% low and 21% (29 cases); index 1% high and 3% (34 cases); dielectric constant κ 3% low and 37% (76 cases); Tauc gap 13% low and 23% (31 cases, and 1 with no value). Over amorphous materials of all sorts, they were 1% high and 2% for 50 bond lengths, and 1% high and 13% for 53 coordination numbers. No formation energy or thermal conductivity was compared.", "properties": {"density": {"bar": "met", "least_change_taken_as_resolved": "12%"}, "Young's modulus": {"bar": "missed, with an error in a change of 21% (23% among films), against a bar of 11% and 64% for predicting no change", "least_change_taken_as_resolved": "26%"}, "refractive index": {"bar": "missed, with an error in a change of 4.1% among films, against a bar of 3.5% and 19% for predicting no change", "least_change_taken_as_resolved": "7%"}, "dielectric constant κ": {"bar": "missed, with an error in a change of 37% (45% among films), against a bar of 15% and 90% for predicting no change", "least_change_taken_as_resolved": "57%"}, "mean bond length": {"bar": "missed, with an error in a change of 2.7% among films, against a bar of 2% and 22% for predicting no change", "least_change_taken_as_resolved": "4%"}, "mean coordination number": {"bar": "missed, with an error in a change of 13% (15% among films), against a bar of 10% and 69% for predicting no change", "least_change_taken_as_resolved": "17%"}}}, "atoms_in_the_cell": {"In": 26, "O": 63, "Si": 3, "Sn": 9}, "density_g_per_cm3": 6.551, "youngs_modulus_gpa": 122.119, "mean_coordination": 5.605, "mean_bond_length_angstrom": 2.109, "formation_energy_ev_per_atom": -1.889, "bulk_modulus_gpa": 104.876, "shear_modulus_gpa": 46.756, "failures": [], "structure_from_the_learned_potential": {"cubic_cell_side_angstrom": 10.958, "positions_angstrom": {"In": [[6.997, 6.554, 4.506], [2.482, 1.829, 5.979], [4.581, 10.664, 7.163], [8.044, 9.691, 3.181], [10.874, 3.867, 2.355], [7.949, 1.341, 0.983], [6.478, 3.722, 2.325], [5.364, 0.853, 3.337], [2.224, 4.811, 7.812], [9.227, 3.966, 10.44], [7.489, 8.803, 6.778], [5.555, 7.657, 1.148], [2.22, 5.381, 0.051], [7.262, 1.269, 8.249], [7.305, 7.174, 9.429], [3.267, 2.936, 1.8], [8.651, 6.633, 1.638], [7.909, 4.669, 7.457], [3.98, 1.988, 9.427], [8.969, 9.78, 10.44], [1.886, 7.982, 6.45], [5.35, 4.632, 10.327], [0.591, 8.531, 1.171], [10.663, 10.686, 5.797], [10.554, 7.193, 9.03], [8.578, 2.021, 4.763]], "O": [[1.825, 1.367, 2.115], [3.172, 1.098, 7.742], [5.638, 7.948, 5.521], [9.844, 7.904, 0.036], [6.115, 5.344, 8.522], [9.96, 2.306, 1.126], [3.326, 4.11, 9.452], [7.357, 3.396, 0.444], [8.222, 0.662, 9.944], [3.676, 4.997, 1.832], [0.576, 8.74, 7.94], [1.056, 5.768, 9.374], [5.615, 2.573, 8.007], [8.449, 3.023, 8.689], [9.93, 8.013, 2.814], [9.757, 4.174, 6.799], [1.419, 4.699, 3.748], [7.154, 7.823, 2.561], [10.171, 3.255, 4.191], [1.453, 3.529, 0.866], [8.818, 10.475, 1.481], [0.98, 3.138, 6.66], [2.836, 7.333, 4.697], [1.802, 8.583, 10.344], [4.732, 2.846, 0.298], [9.199, 0.052, 4.376], [6.04, 9.983, 3.913], [5.424, 5.236, 5.5], [0.009, 2.836, 9.598], [5.626, 8.052, 8.403], [0.516, 0.526, 7.586], [8.921, 5.769, 9.173], [1.505, 6.69, 1.606], [9.922, 5.151, 1.058], [7.332, 1.877, 3.036], [6.811, 6.196, 0.274], [5.962, 0.289, 1.158], [3.363, 6.791, 7.752], [9.922, 6.19, 4.652], [5.396, 0.232, 9.484], [9.107, 1.215, 6.735], [0.009, 10.677, 10.523], [7.593, 5.233, 3.068], [1.067, 9.826, 2.633], [4.635, 1.368, 5.415], [6.88, 9.102, 10.727], [3.324, 9.597, 5.839], [4.788, 2.862, 3.206], [4.146, 6.512, 10.664], [3.194, 9.567, 8.377], [3.516, 10.629, 3.225], [8.483, 8.348, 4.925], [4.453, 9.239, 0.132], [2.286, 0.912, 10.24], [3.387, 3.749, 6.324], [6.637, 10.648, 6.961], [7.422, 6.604, 6.674], [8.681, 8.559, 8.539], [1.389, 0.619, 4.639], [0.128, 8.666, 5.236], [4.291, 7.572, 2.736], [7.236, 3.261, 5.815], [1.037, 6.002, 6.564]], "Si": [[9.987, 7.775, 4.434], [1.924, 0.081, 3.15], [5.701, 10.301, 10.816]], "Sn": [[3.658, 8.072, 9.533], [10.342, 2.414, 7.763], [5.249, 6.553, 7.024], [1.435, 10.307, 9.063], [2.718, 6.19, 3.108], [4.287, 8.9, 4.25], [0.65, 1.618, 0.194], [0.108, 4.685, 5.385], [5.265, 3.207, 6.079]]}}, "structure_relaxed_by_dft": {"cubic_cell_side_angstrom": 10.926, "positions_angstrom": {"In": [[7.012, 6.519, 4.49], [2.471, 1.815, 5.966], [4.567, 10.631, 7.153], [8.024, 9.664, 3.156], [10.843, 3.87, 2.348], [7.92, 1.361, 0.977], [6.397, 3.74, 2.301], [5.352, 0.86, 3.337], [2.202, 4.783, 7.801], [9.205, 3.971, 10.4], [7.477, 8.796, 6.732], [5.53, 7.623, 1.147], [2.235, 5.361, 0.051], [7.235, 1.28, 8.213], [7.286, 7.17, 9.387], [3.245, 2.931, 1.841], [8.612, 6.606, 1.609], [7.879, 4.659, 7.429], [3.962, 1.981, 9.419], [8.945, 9.759, 10.388], [1.88, 7.953, 6.432], [5.381, 4.584, 10.284], [0.58, 8.476, 1.166], [10.625, 10.636, 5.778], [10.527, 7.164, 8.974], [8.549, 2.018, 4.74]], "O": [[1.792, 1.365, 2.118], [3.14, 1.09, 7.738], [5.636, 7.938, 5.503], [9.802, 7.87, 0.016], [6.085, 5.34, 8.478], [9.921, 2.313, 1.121], [3.326, 4.088, 9.436], [7.304, 3.423, 0.415], [8.185, 0.672, 9.912], [3.749, 4.982, 1.873], [0.563, 8.728, 7.901], [1.045, 5.736, 9.356], [5.587, 2.592, 7.997], [8.424, 3.019, 8.67], [9.913, 7.976, 2.778], [9.709, 4.14, 6.756], [1.44, 4.665, 3.745], [7.123, 7.789, 2.564], [10.146, 3.237, 4.17], [1.46, 3.53, 0.871], [8.795, 10.454, 1.463], [0.973, 3.122, 6.644], [2.887, 7.255, 4.739], [1.783, 8.538, 10.306], [4.714, 2.829, 0.343], [9.175, 0.053, 4.349], [6.036, 9.962, 3.911], [5.406, 5.231, 5.46], [0.029, 2.827, 9.569], [5.593, 8.043, 8.378], [0.503, 0.521, 7.566], [8.897, 5.758, 9.131], [1.526, 6.65, 1.62], [9.91, 5.147, 1.042], [7.294, 1.904, 3.015], [6.803, 6.178, 0.266], [5.94, 0.285, 1.166], [3.341, 6.76, 7.74], [9.891, 6.156, 4.621], [5.376, 0.237, 9.452], [9.063, 1.2, 6.715], [0.005, 10.655, 10.484], [7.585, 5.194, 3.047], [1.076, 9.767, 2.624], [4.618, 1.354, 5.421], [6.859, 9.074, 10.693], [3.302, 9.571, 5.822], [4.752, 2.866, 3.264], [4.148, 6.476, 10.636], [3.186, 9.54, 8.356], [3.51, 10.612, 3.219], [8.479, 8.328, 4.899], [4.428, 9.209, 0.13], [2.291, 0.898, 10.237], [3.362, 3.757, 6.296], [6.619, 10.629, 6.933], [7.416, 6.594, 6.647], [8.663, 8.555, 8.492], [1.375, 0.603, 4.634], [0.151, 8.627, 5.201], [4.241, 7.596, 2.709], [7.207, 3.24, 5.805], [0.995, 5.99, 6.57]], "Si": [[9.971, 7.745, 4.398], [1.91, 0.072, 3.143], [5.676, 10.27, 10.786]], "Sn": [[3.641, 8.037, 9.509], [10.305, 2.396, 7.743], [5.219, 6.548, 6.988], [1.434, 10.286, 9.034], [2.74, 6.16, 3.124], [4.289, 8.887, 4.241], [0.648, 1.614, 0.204], [0.109, 4.659, 5.371], [5.237, 3.206, 6.048]]}}, "run_times": ["melt and quench on the learned potential PET-MAD-S 1.6 (with VASP's single points, to correct its pressure), 6 runs (101 to 104 atoms): 2,508 to 6,248 s each on 16 vCPUs (AMD EPYC, Intel Xeon).", "r²SCAN+rVV10 relaxation in VASP, 6 runs (101 to 104 atoms): 639 to 3,923 s each on 16 vCPUs (AMD EPYC, Intel Xeon).", "r²SCAN response to a field in VASP, 4 runs (101 to 104 atoms): 1,937 to 3,043 s each on 16 vCPUs (AMD EPYC, Intel Xeon).", "r²SCAN+rVV10 force constants in VASP, 4 runs (101 to 104 atoms): 1,018 to 1,388 s each on 16 vCPUs (AMD EPYC).", "r²SCAN+rVV10 elastic constants in VASP, 6 runs (101 to 104 atoms): 1,097 to 2,063 s each on 16 vCPUs (AMD EPYC).", "HSE06 levels in VASP, 4 runs (101 to 104 atoms): 202 to 482 s each on 16 vCPUs (AMD EPYC).", "r²SCAN optical spectrum in VASP, 4 runs (101 to 104 atoms): 1,615 to 2,098 s each on 16 vCPUs (AMD EPYC)."]}